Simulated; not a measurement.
{"formula": "AgCr(SO4)2", "space_group": "C2/m", "property": "relaxed structure and formation energy", "method": {"name": "r²SCAN+U (U = 1 eV on Cr)", "program": "dft", "known_error": "On oxides and halides with a U in our tests, it missed measured formation enthalpies by 0.03 eV per atom and volumes by 1% on average. Its competing phases and elements may have used any of our builds. Put on one zero, their energies agreed within 0.13 meV per atom in nine of ten, but about one magnetic run in fifty ended in another state."}, "notes": ["The hull is built from a list of measured and predicted phases of these elements, in the same method. Most of those were relaxed by a learned potential and then loosely by DFT, which in a few left the potential's cell as it was.", "The energies of the metals with a U, and of O₂, F₂ and Cl₂, each have a shift that is fitted to measured formation enthalpies.", "A label such as O1 counts that element's sites, in the structure's order.", "Through its 6 O, Ag shares edges with 2 Cr, and corners with 6 S. Through its 6 O, Cr shares edges with 2 Ag, and corners with 6 S. Through its 4 O, S shares corners with 3 Ag and 3 Cr.", "The formation energy is relative to fcc Ag, Cr's fitted energy, orthorhombic S₈ and O₂'s fitted energy.", "Our list of phases has no other structure of this formula, so none was compared.", "The relaxed crystal is itself among the listed phases, one from the Materials Project.", "Its gap is called direct or indirect in the zone of the magnetic cell, which is twice as large as the crystal's primitive cell and folds its bands.", "In our tests on oxides, the gap in r²SCAN with a U missed measured ones by 0.5 eV on average, and was about as often too wide as too narrow.", "r²SCAN+U can choose the wrong magnetic order, or give one to a crystal that really has none."], "structure": {"cell": {"a": 7.998, "b": 5.16, "c": 7.249, "beta": 91.18}, "sites": [["Ag", "2a", 0, 0, 0], ["Cr", "2c", 0, 0, 0.5], ["S", "4i", 0.3597, 0, 0.7135], ["O", "4i", 0.2401, 0, 0.5556], ["O", "4i", 0.2852, 0, 0.893], ["O", "8j", 0.0305, 0.2657, 0.3044]], "relaxed_in": "r²SCAN+U (U = 1 eV on Cr)", "before_relaxation": {"source": "a calculated one from the Materials Project", "space_group": "C2/m", "cell": {"a": 8.082, "b": 5.24, "c": 7.379, "beta": 92.11}, "sites": [["Ag", "2a", 0, 0, 0], ["Cr", "2c", 0, 0, 0.5], ["S", "4i", 0.3636, 0, 0.7134], ["O", "4i", 0.2434, 0, 0.5557], ["O", "4i", 0.2903, 0, 0.8904], ["O", "8j", 0.0269, 0.2671, 0.3028]]}}, "values": {"formation_energy_eV_per_atom": -1.585, "energy_above_hull_meV_per_atom": 0, "band_gap_eV": 2.65, "gap_is_direct": true, "least_direct_gap_eV": 2.65, "density_g_per_cm3": 3.91, "volume_Å3_per_atom": 12.46, "magnetic_order": "antiferromagnetic", "kind_of_order_is_decided_in_this_method": true, "net_moment_μB_per_formula_unit": 0.0, "dimensions_of_bonding": 3, "is_polar": false, "nearest_neighbours_Å": {"S–O": 1.44, "Cr–O": 1.95, "Ag–O": 2.42}, "neighbours": {"Ag": "6 O (2 at 2.42 and 4 at 2.61 Å)", "Cr": "6 O (2 at 1.95 and 4 at 1.99 Å) [CrO₆ octahedron]", "S": "4 O (1 at 1.44, 1 at 1.48 and 2 at 1.50 Å)", "O1": "1 S at 1.48 Å and 1 Cr at 1.95 Å (S–O–Cr 141°)", "O2": "1 S at 1.44 Å and 1 Ag at 2.42 Å (S–O–Ag 134°)", "O3": "1 S at 1.50 Å, 1 Cr at 1.99 Å (S–O–Cr 134°) and 1 Ag at 2.61 Å"}, "shortest_distances_of_other_pairs_Å": {"Ag–Cr": 3.62}, "lowest_mixture_of_other_formulas": [{"formula": "Cr2(SO4)3", "space_group": "R-3", "share_of_atoms": 0.708, "formation_energy_eV_per_atom": -1.794}, {"formula": "Ag2SO4", "space_group": "Fddd", "share_of_atoms": 0.292, "formation_energy_eV_per_atom": -1.071, "structure_is_from": "the Materials Project"}], "energy_above_that_mixture_meV_per_atom": -2}, "notes_on_the_results": {"notes": ["DFT reaches this structure both by itself and after a learned potential has taken the relaxation's first steps. No distortion of lower symmetry was looked for, except any that an order of spins or orbitals brings, so the crystal may be unstable against one.", "Occupations of the d shells' natural orbitals, out of 1 for each spin, with U = 1 eV on Cr: Cr, majority 0.98 × 2, 0.97, 0.28, 0.27 and minority 0.22, 0.21, 0.09 × 2, 0.07."]}, "run_times": {"relaxation_and_ground_state": ["r²SCAN+U single point, 10 runs: from 7 s (12 atoms, 48 k-points, light settings) to 17 s (24 atoms, 24 k-points, spin-polarised, light settings) on 4 vCPUs (AMD EPYC), summing to 2.0 min.", "r²SCAN+U single point, 4 runs (spin-polarised): from 7 s (24 atoms, 24 k-points, light settings) to 17 s (24 atoms, 144 k-points) on 16 vCPUs (AMD EPYC), summing to 47 s.", "r²SCAN+U relaxation, 3 runs (12 atoms, spin-polarised): from 8 s (60 k-points, 3 steps) to 14 s (64 k-points, 8 steps) on 16 vCPUs (AMD EPYC), summing to 34 s.", "r²SCAN+U single point with band energies, 2 runs (24 atoms, 144 k-points, spin-polarised): 27 s (bands at 62 k-points) and 50 s (bands at 135 k-points) on 16 vCPUs (AMD EPYC).", "Together these used 50 vCPU-minutes."]}}